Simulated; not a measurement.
{"reaction": "ZrF4 + H2S → ZrF3(SH) + HF", "what": "Exchange of F in zirconium tetrafluoride with H2S, in the gas", "ligands": {"SH": "sulfanyl"}, "about": "Each species is calculated as one uncharged molecule in vacuum, in its lowest form found, whatever its form in a real solid, liquid or vapour. Molecules are chosen to fill series, and some have never been made.", "series": ["Exchange of F in MF4 with H2S, in the gas", "Exchange of X in ZrX4 with H2S, in the gas", "Exchange of F in ZrF4 with a co-reactant, in the gas"], "method": {"program": "The DFT code, in Gaussian basis sets, with all electrons and scalar relativity (X2C).", "structures": "Shapes, conformers and spins were searched with the learned potential OrbMol-v2. The lowest few of each spin were then relaxed in PBE0-D3(BJ), which also gave the harmonic vibrations. That used x2c-TZVPPall on C and H, and the energies' basis on other atoms.", "energies": "Single points on those structures, each with a search for lower electronic states, in x2c-TZVPPall (quadruple zeta from K on) with added diffuse functions, and with no counterpoise correction. Open shells are unrestricted, and so is a singlet where that lowers it. Each species has the spin that is lowest in ωB97M-V, which is the main method. ωB97M(2) is a double hybrid.", "CCSD(T)": "On restricted Hartree–Fock orbitals, in x2c-TZVPPall, plus MP2's change on going to x2c-QZVPPall with added diffuse functions. Hf to Hg instead have cc-pwCVTZ-PP and cc-pwCVQZ-PP, with core potentials. The valence is correlated, with any shells just under it, and the rest is frozen. It isn't extrapolated to a complete basis.", "thermal_terms": "An ideal gas at 1 bar, of rigid rotors with PBE0-D3(BJ)'s unscaled harmonic vibrations. The entropy of modes under about 100 cm⁻¹ is damped by Grimme's formula. Only one conformer counts, so entropies and free energies of floppy molecules are rough. All the methods share these terms, and the spin–orbit shift.", "charges_and_bond_orders": "Intrinsic charges and spin populations come from the DFT code's own form of intrinsic atomic orbitals, and bond orders are Wiberg–Mayer indices in similar orbitals.", "spin_orbit_coupling": "Its shift is that of self-consistent two-component PBE0, in a triple-zeta basis with spin–orbit core potentials on heavy atoms. A light degenerate radical has its first-order lowering instead, and a free F, Cl or Br atom has its hydride's shift plus that lowering (an atom's from the DFT code's built-in PBE atom)."}, "check_against_measurements": "This reaction counts as unchecked, as the check had too few cases like it. On 30 measured exchange enthalpies (nearly all the mean, per ligand, of replacing all of a centre's halides, methyls or hydrides with HF or water), ωB97M-V is off by a mean of 5 kJ/mol (11%), and passes the marks that were set beforehand.", "check_of_the_search": "Of 139 random reactions that were searched again, with 2.5 times the effort and other random starts, 0 of 263 species and 2 of 32 saddles came out over 4 kJ/mol lower. The largest fall in a barrier was 41 kJ/mol (13%). The reaction enthalpies moved by a mean of 0.1 kJ/mol (0.04%). That leaves out 1 whose repeat hadn't ended.", "products_less_reactants": {"enthalpy_at_298_K_kJ_per_mol": {"ωB97M-V": 96.1, "PBE0-D3(BJ)": 86.4, "r²SCAN-D4": 93.3, "ωB97M(2)": 94.1, "CCSD(T)": 89.6}, "agreement": "The 5 values agree on its sign. They span 10 kJ/mol, or 10% of ωB97M-V's.", "its_parts_kJ_per_mol": {"ωB97M-V electronic energy": 91.7, "spin–orbit shift": 0.0, "PBE0-D3(BJ) zero-point energy": 1.9, "heating to 298 K": 2.5}, "PBE0-D3(BJ)_entropy_at_298_K_J_per_mol_K": 19, "ωB97M-V_Gibbs_energy_at_1_bar_kJ_per_mol": {"298 K": 90, "500 K": 87, "700 K": 84}, "D3(BJ)_dispersion's_part_of_PBE0's_value_kJ_per_mol": -3.5}, "barrier": {"path": "One step, in the reactant's spin, in which one molecule of the co-reactant binds to the centre, and passes a hydrogen to the leaving ligand's donor atom. No other mechanism was searched, and one may be faster. Any complex of the two reactants isn't calculated here. Where a Lewis acid meets a base such as NH3 or H2O, the barrier from their complex can be higher by 100 kJ/mol or more.", "search": "It's the lowest found in 16 tries with the learned potential OrbMol-v2, refined in PBE0-D3(BJ). It was followed downhill to both sides in PBE0-D3(BJ) too.", "check_against_measurements": "This kind of step is unchecked, as the check had no such case. A check on 9 measured activation energies (of β-hydride elimination from alkyls of B, Al and Ga, and of the decay of SiH4, Si2H6 and GeH4) missed its marks, as only 5 gave a saddle in PBE0. With ωB97M-V added for such saddles, 9 of the same cases give one, and ωB97M-V is off by a mean of 10 kJ/mol (6.3%), and most on Si2H6, whose saddle lies under its products. Its changes between like molecules are 83% off, and too few are clear for a verdict.", "notes": ["In enthalpy the saddle lies below the separate products, so parting those takes more than this barrier."], "from_the_separate_reactants_to_the_saddle_without_tunnelling": {"enthalpy_at_298_K_kJ_per_mol": {"ωB97M-V": 54.9, "PBE0-D3(BJ)": 44.0, "r²SCAN-D4": 39.5, "ωB97M(2)": 56.2, "CCSD(T)": 55.4}, "agreement": "The 5 values agree on its sign. They span 17 kJ/mol, or 30% of ωB97M-V's.", "its_parts_kJ_per_mol": {"ωB97M-V electronic energy": 58.1, "spin–orbit shift": 0.0, "PBE0-D3(BJ) zero-point energy": 0.7, "heating to 298 K": -3.9}, "PBE0-D3(BJ)_entropy_at_298_K_J_per_mol_K": -132, "ωB97M-V_Gibbs_energy_at_1_bar_kJ_per_mol": {"298 K": 94, "500 K": 122, "700 K": 149}, "D3(BJ)_dispersion's_part_of_PBE0's_value_kJ_per_mol": -8.0}, "saddle_in_PBE0-D3(BJ)": {"imaginary_wavenumber_cm⁻¹": 439, "breaking": [{"bond": "S–H", "length_Å": 1.651, "order": 0.5}, {"bond": "Zr–F", "length_Å": 2.187, "order": 0.33}], "forming": [{"bond": "F–H", "length_Å": 1.137, "order": 0.36}, {"bond": "Zr–S", "length_Å": 2.669, "order": 0.56}], "moving_hydrogen's_intrinsic_charge_e": 0.32, "centre's_intrinsic_charge_e": 1.87, "atoms_Å": "Zr 0.000 0.000 0.000; F 0.711 1.471 -0.950; F 1.327 -0.201 1.321; F -0.033 -1.373 -1.286; F -1.416 -1.006 1.327; S -2.273 1.347 0.379; H -2.067 -0.087 1.170; H -1.726 2.111 1.342"}}, "rates": {"method": "Transition-state theory for this one path, with no tunnelling or recrossing, for a free precursor molecule in 100 Pa of the co-reactant. It's capped where the step or its reverse would outrun the collisions of hard spheres 5 Å across. Where the two bind by over about 90 kJ/mol, most of the precursor can be held as their complex, and reacts more slowly than this. It's the forward rate alone, in the high-pressure limit, so a small molecule at a reactor's pressure can be far slower, and a surface far faster. The rates aren't checked against measurements, and an error of 10 kJ/mol changes one 8-fold at 300 °C. The methods share their entropies, whose error can be tenfold too, and isn't in the spread.", "200 °C": {"log10_of_the_rate_per_s": {"ωB97M-V": -3.1, "PBE0-D3(BJ)": -1.9, "r²SCAN-D4": -2.4, "ωB97M(2)": -3.2, "CCSD(T)": -3.1}, "spread_across_methods_in_powers_of_ten": 1.3, "in_ωB97M-V": {"set_by": "the saddle", "ΔH_kJ_per_mol": 56, "log10_of_the_prefactor_of_exp(−ΔH/RT)_per_s": 3.1}}, "300 °C": {"log10_of_the_rate_per_s": {"ωB97M-V": -2.0, "PBE0-D3(BJ)": -1.0, "r²SCAN-D4": -0.7, "ωB97M(2)": -2.1, "CCSD(T)": -2.0}, "spread_across_methods_in_powers_of_ten": 1.4, "in_ωB97M-V": {"set_by": "the saddle", "ΔH_kJ_per_mol": 56, "log10_of_the_prefactor_of_exp(−ΔH/RT)_per_s": 3.2}}, "400 °C": {"log10_of_the_rate_per_s": {"ωB97M-V": -1.2, "PBE0-D3(BJ)": -0.3, "r²SCAN-D4": 0.0, "ωB97M(2)": -1.3, "CCSD(T)": -1.2}, "spread_across_methods_in_powers_of_ten": 1.3, "in_ωB97M-V": {"set_by": "the saddle", "ΔH_kJ_per_mol": 57, "log10_of_the_prefactor_of_exp(−ΔH/RT)_per_s": 3.3}}}, "species": [{"species": "ZrF4", "name": "zirconium tetrafluoride", "formula": "F4Zr", "spin": "singlet", "starts_relaxed": {"by the learned potential": 16, "by DFT, until clearly higher": 3}, "in_PBE0-D3(BJ)": {"bonds_to_the_centre": [{"ligand": "F", "count": 4, "distances_Å": {"Zr–F": 1.891}, "bond_order": 0.84, "relaxed_force_constant_N_per_m": 410, "ligand's_intrinsic_charge_e": -0.49}], "angles_degrees": {"F–Zr–F": [109, 110]}, "centre's_charge_e": {"intrinsic": 1.98, "Bader": 2.78}, "dipole_moment_D": 0.0, "highest_filled_level_eV": -12.21, "orbital_gap_eV": 11.0, "zero_point_energy_kJ_per_mol": 21.3, "entropy_at_298_K_J_per_mol_K": 322, "strongest_harmonic_infrared_bands_[cm⁻¹,km/mol]": [[173, 78], [680, 639]], "atoms_Å": "Zr 0.000 0.000 0.000; F -0.240 1.356 -1.296; F 0.973 0.693 1.466; F 0.957 -1.440 -0.766; F -1.689 -0.608 0.596"}}, {"species": "H2S", "name": "hydrogen sulfide", "formula": "H2S", "smiles": "S", "spin": "singlet"}, {"species": "ZrF3(SH)", "name": "trifluoro(sulfanyl)zirconium", "formula": "HF3SZr", "spin": "singlet", "starts_relaxed": {"by the learned potential": 24, "by DFT, until clearly higher": 3}, "in_PBE0-D3(BJ)": {"bonds_to_the_centre": [{"ligand": "F", "count": 3, "distances_Å": {"Zr–F": 1.889}, "bond_order": 0.85, "relaxed_force_constant_N_per_m": 403, "ligand's_intrinsic_charge_e": -0.48}, {"ligand": "SH", "count": 1, "distances_Å": {"Zr–S": 2.446}, "bond_order": 1.03, "relaxed_force_constant_N_per_m": 196, "ligand's_intrinsic_charge_e": -0.33}], "angles_degrees": {"F–Zr–F": [107, 111, 112], "F–Zr–S": [107, 110]}, "centre's_charge_e": {"intrinsic": 1.78, "Bader": 2.63}, "dipole_moment_D": 0.55, "highest_filled_level_eV": -8.17, "orbital_gap_eV": 6.27, "zero_point_energy_kJ_per_mol": 38.2, "entropy_at_298_K_J_per_mol_K": 374, "strongest_harmonic_infrared_bands_[cm⁻¹,km/mol]": [[166, 25], [378, 61], [510, 22], [674, 282], [686, 181]], "atoms_Å": "Zr 0.000 0.000 0.000; F 1.270 -0.470 -1.317; F -1.323 1.147 -0.699; F -0.747 -1.606 0.658; S 1.100 1.205 1.821; H 1.890 0.144 2.079"}}, {"species": "HF", "name": "hydrogen fluoride", "formula": "HF", "smiles": "F", "spin": "singlet"}], "run_times": ["search over shapes, conformers and spins, with the learned potential OrbMol-v2, 4 runs (2 to 6 atoms): 10 to 22 s each on 4 vCPUs (AMD EPYC).", "PBE0-D3(BJ) relaxations and vibrations, in the DFT code, 4 runs (2 to 6 atoms): 4 to 411 s each on 4 vCPUs (AMD EPYC).", "single points in four functionals, with PBE0's charges and bond orders, in the DFT code, 5 runs (2 to 8 atoms): 9 to 106 s each on 4 vCPUs (AMD EPYC).", "PBE0 single points without and with spin–orbit coupling, in the DFT code, 5 runs (2 to 8 atoms): 3 to 13 s each on 4 vCPUs (AMD EPYC).", "CCSD(T) in a triple-zeta basis, and MP2 in a quadruple-zeta one, in the DFT code, 2 runs (5 to 6 atoms): 29 to 43 s each on 8 vCPUs (AMD EPYC).", "CCSD(T) in a triple-zeta basis, and MP2 in a quadruple-zeta one, in the DFT code, 2 runs (2 to 3 atoms): 3 to 7 s each on 4 vCPUs (AMD EPYC).", "search for the saddle point, with the learned potential OrbMol-v2 (8 atoms): 87 s on 4 vCPUs (AMD EPYC).", "PBE0-D3(BJ) saddle search and vibrations, in the DFT code (8 atoms): 494 s on 4 vCPUs (AMD EPYC).", "CCSD(T) in a triple-zeta basis, and MP2 in a quadruple-zeta one, in the DFT code (8 atoms): 57 s on 16 vCPUs (AMD EPYC)."]}